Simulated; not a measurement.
{"formula": "CsHoZnSe3", "space_group": "Cmcm", "property": "band gap under pressure", "method": {"name": "r²SCAN+rVV10, from cells of slightly less and more volume with the shape and atoms relaxed, at 0 K", "program": "our DFT code", "known_error": "In our tests of r²SCAN on nine mostly stiff crystals without moments, the gap's dE/d ln V was on average 1.0 eV from the measured one and its dE/dP 7 meV per GPa, though a soft crystal's error per GPa can be many times that; none of those tests used our PAW files with 4f in the core."}, "notes": ["With 4f held in the core, the band edges are those of the other electrons, and the real crystal may have a 4f level between them.", "The remaining notes are on the crystal's structure and ground state.", "Ho is calculated as trivalent, with its 4f electrons held in the core, so their moment and levels are left out. Its PAW file is pslibrary's, regenerated with an added f projector that was set by agreement with VASP.", "The gap in r²SCAN+rVV10 is usually too narrow, but the 4f levels that are left out, above all Pr's and Tb's, can really lie inside a wide gap, and make the real one narrower still."], "caution": "Some of these results are doubtful; see the notes after them.", "values": {"gap_slope_with_pressure_meV_per_GPa": -71.5, "gap_slope_with_log_volume_eV": 2.03, "least_direct_gap_slope_with_log_volume_eV": 0.27, "hydrostatic_bulk_modulus_GPa": 28.4}, "structure": {"cell": {"a": 4.105, "b": 15.796, "c": 10.836}, "sites": [["Cs", "4c", 0, 0.2588, 0.25], ["Ho", "4a", 0, 0, 0], ["Zn", "4c", 0, 0.5407, 0.25], ["Se", "4c", 0, 0.946, 0.25], ["Se", "8f", 0, 0.3813, 0.5572]], "relaxed_in": "r²SCAN+rVV10", "starting_structure": "a measured one from the Crystallography Open Database"}, "ground_state": {"method": "r²SCAN+rVV10", "program": "our DFT code", "energy_above_hull_meV_per_atom": 0, "band_gap_eV": 2.55, "magnetic_order_without_4f_moments": "none"}, "notes_on_the_results": {"notes": ["With 2% less and more volume (steps of 0.02 in ln V), and the shape and atoms relaxed, the pressure changes by +0.60 and −0.54 GPa, which is a bulk modulus of 28.4 GPa. Each 1% of volume changes a by 0.23%, b by 0.56% and c by 0.21%.", "The r²SCAN+rVV10 gap changes by −42 meV when squeezed and by +39 meV when stretched, so dE/d ln V is 2.03 eV and dE/dP is −71.5 meV per GPa.", "The least direct gap changes by −8 meV when squeezed and by +3 meV when stretched, so its dE/d ln V is 0.27 eV and its dE/dP is −9.6 meV per GPa. The two sides differ, so that slope is rough.", "A slope of under 1 eV in the volume is within the method's error, so even its sign is unsure."]}, "run_times": {"this_property": ["Our DFT code, r²SCAN+rVV10 relaxation in a fixed cell, 6 runs (12 atoms, 120 k-points): from 14 s (1 step) to 28 s (4 steps) on 16 vCPUs (AMD EPYC), summing to 2.0 min.", "Our DFT code, r²SCAN+rVV10 single point with band energies, 3 runs (12 atoms, 48 k-points, bands at 54 k-points): 10 to 12 s each on 16 vCPUs (AMD EPYC), summing to 33 s.", "Together these used 41 vCPU-minutes."]}}